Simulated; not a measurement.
{"formula": "Rb3Tl2InCl6", "space_group": "C2/m", "property": "band gap", "method": {"name": "HSE06, without phonons or spin–orbit coupling, but for the values that name the coupling", "program": "dft", "known_error": "In our tests on 150 semiconductors to which it gave 1 to 4 eV, HSE06 missed the measured gap by 0.3 eV on average, and was up to about 1 eV too narrow in ionic ones."}, "notes": ["The change that spin–orbit coupling makes to the gap is from HSE06 made self-consistent with it.", "In our tests on five halides of Tl or Pb, HSE06's gap with the coupling was 0.4 to 1.0 eV narrower than the measured one.", "Coordinates of k are in the reciprocal axes of the conventional cell."], "structure": {"cell": {"a": 19.867, "b": 4.569, "c": 9.11, "beta": 103.04}, "sites": [["Rb", "2a", 0, 0, 0], ["Rb", "4i", 0.3334, 0, 0.666], ["Tl", "4i", 0.3333, 0, 0.1662], ["In", "2c", 0, 0, 0.5], ["Cl", "4i", 0.1654, 0, 0.5861], ["Cl", "4i", 0.1675, 0, 0.0818], ["Cl", "4i", 0.499, 0, 0.2533]], "relaxed_in": "r²SCAN+rVV10", "starting_structure": "a calculated one from the Alexandria database"}, "values": {"band_gap_eV": 3.77, "gap_type": "indirect", "valence_top_at": "zone-boundary point k = (0.5, 0.5, −0.5)", "conduction_bottom_at": "zone-boundary point k = (1, 0, −0.5)", "least_direct_gap_eV": 3.88, "least_direct_gap_at": "zone-boundary point k = (1, 0, −0.5)", "band_gap_with_spin_orbit_eV": 3.65, "least_direct_gap_with_spin_orbit_eV": 3.76}, "ground_state": {"method": "r²SCAN+rVV10", "program": "dft", "energy_above_hull_meV_per_atom": 53, "band_gap_eV": 3.17, "band_gap_with_spin_orbit_eV": 3.04, "magnetic_order": "none"}, "run_times": {"this_property": ["HSE06 single point with band energies, 2 runs (12 atoms): 14 s (10 k-points, bands at 1 k-point) and 17 s (15 k-points, bands at 6 k-points) on 16 vCPUs (Intel Xeon).", "HSE06+SOC single point with band energies (12 atoms, 10 k-points, bands at 1 k-point): 53 s on 16 vCPUs (Intel Xeon).", "Together these used 22 vCPU-minutes."]}}